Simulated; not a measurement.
{"formula": "MgPt2Au8", "space_group": "C2/m", "property": "Bader charges", "method": {"name": "r²SCAN, with Bader's analysis of the density", "program": "our DFT code", "known_error": "In our tests on over 100 crystals, our DFT code's and VASP's mean charges of an element differed by 0.01 e in the median, and by about 0.3 e at most, in perchlorates, where our DFT code's match a calculation with all the electrons."}, "notes": ["Sites are numbered by element in the order of the structure's list, and are given only where an element's atoms differ by 0.05 e or more.", "A Bader charge is not an oxidation state: in a salt it's usually smaller, and in an alloy it also counts how the atoms share the space.", "Our own script averages the atoms' charges, and gives any maximum of the density on a bond between two like atoms of a non-metal or metalloid to those atoms.", "Electrons between the atoms, as in an electride, count as an atom's unless the density has a maximum there.", "The values leave out spin–orbit coupling."], "values": {"mean_charges_e": {"Mg": 1.66, "Pt": -0.11, "Au": -0.18}, "charges_of_unlike_sites_e": {"Au1": -0.12, "Au2": -0.12, "Au3": -0.23, "Au4": -0.25}, "mean_basin_volumes_Å3": {"Mg": 5.5, "Pt": 17.1, "Au": 18.3}}, "structure": {"cell": {"a": 14.66, "b": 4.106, "c": 6.399, "beta": 104.72}, "sites": [["Mg", "2a", 0, 0, 0], ["Pt", "4i", 0.2734, 0, 0.3689], ["Au", "4i", 0.0919, 0, 0.4513], ["Au", "4i", 0.1823, 0, 0.9115], ["Au", "4i", 0.3643, 0, 0.8155], ["Au", "4i", 0.4524, 0, 0.2677]], "relaxed_in": "r²SCAN", "starting_structure": "a calculated one from the Alexandria database"}, "ground_state": {"method": "r²SCAN", "program": "our DFT code", "energy_above_hull_meV_per_atom": 68, "magnetic_order": "none"}, "run_times": {"this_property": ["Our DFT code, r²SCAN single point with Bader charges (11 atoms, 540 k-points): 25 s on 16 vCPUs (Intel Xeon)."]}}